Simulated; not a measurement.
{"series": "On InF₃(01-12), ZnL₂ hands one L to one In atom, and leaves with one of the surface's halogen atoms", "what_changes": "the ligand L", "about": "These values are gathered from the members' own records, and the series may have further members that aren't given here. A pair of members is compared in the methods that have both. The methods disagree on it if two put it in opposite orders, each by more than any stated margin, and it's otherwise too close to tell if one is within that margin. Signs are counted likewise. A percentage is null where the mean size is within the margin. Agreement between methods doesn't show that they're right.", "quantities": [{"quantity": "the saddle's energy from the gas, in eV", "methods_and_checks": ["A model of a step in thermal atomic layer etching. Materials and reagents are varied systematically, so this pair needn't be a known or workable etch. A star marks what is bound to the surface. Each gas is the one written molecule, though some would condense or form dimers, as those of Al and Ga do strongly. Plane-wave PAW DFT on slabs in the DFT code, with no zero-point terms. A learned potential proposed the structures, r²SCAN+rVV10 converged them, and any other method is a single point on those. This sort missed our check against the temperatures at which chlorosilanes begin to exchange Cl for F on fluoride powders, which tests only an order. Over 14 cases, the path's highest point over the free reagent in r²SCAN+rVV10 put 16 of 22 like pairs (73%) in the measured order, where the mark was 75% and chance gives 50%. No other reagent or sort of surface was tested. Si(CH₃)₄, which doesn't react, lay above SiCl₄ on 5 of the 5 fluorides that have both values, where the mark was 5 of 6. No single step's measured barrier was found. RPBE has no dispersion term, so can put a state that dispersion binds, as it does a large adsorbed molecule, far too high. The methods' agreement is therefore also counted without it. A search with twice the effort and another seed led DFT to a highest saddle or a product over 0.1 eV lower in 8 of 28 repeated cases (by up to 1.19 eV), and to another sort of outcome in 3. On bare oxides alone, it found a lower one in 4 of 7. "]}, {"quantity": "the reaction energy, in eV", "methods_and_checks": ["A model of a step in thermal atomic layer etching. Materials and reagents are varied systematically, so this pair needn't be a known or workable etch. A star marks what is bound to the surface. Each gas is the one written molecule, though some would condense or form dimers, as those of Al and Ga do strongly. Plane-wave PAW DFT on slabs in the DFT code, with no zero-point terms. A learned potential proposed the structures, r²SCAN+rVV10 converged them, and any other method is a single point on those. This sort missed our check against the temperatures at which chlorosilanes begin to exchange Cl for F on fluoride powders, which tests only an order. Over 14 cases, the path's highest point over the free reagent in r²SCAN+rVV10 put 16 of 22 like pairs (73%) in the measured order, where the mark was 75% and chance gives 50%. No other reagent or sort of surface was tested. Si(CH₃)₄, which doesn't react, lay above SiCl₄ on 5 of the 5 fluorides that have both values, where the mark was 5 of 6. No single step's measured barrier was found. RPBE has no dispersion term, so can put a state that dispersion binds, as it does a large adsorbed molecule, far too high. The methods' agreement is therefore also counted without it. A search with twice the effort and another seed led DFT to a highest saddle or a product over 0.1 eV lower in 8 of 28 repeated cases (by up to 1.19 eV), and to another sort of outcome in 3. On bare oxides alone, it found a lower one in 4 of 7. "], "members": [{"member": "CH₃", "note": "F* + Zn(CH₃)₂ → CH₃* + ZnF(CH₃). The surface after is in the lowest form that was found with the ligand on that atom, and not the path's own. Its own record lists a doubt.", "r²SCAN+rVV10": 0.51, "rev-vdW-DF2": 0.22, "RPBE": 0.29, "HSE06-D3(BJ)": 0.39, "ωB97M-V": 0.49}, {"member": "C₂H₅", "note": "F* + Zn(C₂H₅)₂ → C₂H₅* + ZnF(C₂H₅). The surface after is in the lowest form that was found with the ligand on that atom, and not the path's own. r²SCAN+rVV10 chose that product, and in RPBE the path's own is lower. Its own record lists a doubt.", "r²SCAN+rVV10": 0.21, "rev-vdW-DF2": 0.02, "RPBE": 0.36, "HSE06-D3(BJ)": 0.17, "ωB97M-V": 0.23}], "agreement": {"margin": 0.03, "all methods but RPBE": {"on_each_member's_sign": {"agree": 1, "disagree": 0, "too_close_to_tell": 1}, "on_each_pair's_order": {"agree": 1, "disagree": 0}}, "all methods": {"on_each_member's_sign": {"agree": 1, "disagree": 0, "too_close_to_tell": 1}, "on_each_pair's_order": {"agree": 0, "disagree": 1}}, "rev-vdW-DF2 against r²SCAN+rVV10": {"on_each_member's_sign": {"agree": 1, "disagree": 0, "too_close_to_tell": 1}, "on_each_pair's_order": {"agree": 1, "disagree": 0}, "mean_difference": -0.24, "mean_absolute_difference_as_percent_of_the_mean_size": 66.7, "mean_absolute_difference_in_changes_between_members_as_percent_of_their_mean_size": 33.3}, "HSE06-D3(BJ) against r²SCAN+rVV10": {"on_each_member's_sign": {"agree": 2, "disagree": 0}, "on_each_pair's_order": {"agree": 1, "disagree": 0}, "mean_difference": -0.08, "mean_absolute_difference_as_percent_of_the_mean_size": 22.2, "mean_absolute_difference_in_changes_between_members_as_percent_of_their_mean_size": 26.7}, "ωB97M-V against r²SCAN+rVV10": {"on_each_member's_sign": {"agree": 2, "disagree": 0}, "on_each_pair's_order": {"agree": 1, "disagree": 0}, "mean_difference": 0.0, "mean_absolute_difference_as_percent_of_the_mean_size": 5.6, "mean_absolute_difference_in_changes_between_members_as_percent_of_their_mean_size": 13.3}, "RPBE against r²SCAN+rVV10": {"on_each_member's_sign": {"agree": 2, "disagree": 0}, "on_each_pair's_order": {"agree": 0, "disagree": 1}, "mean_difference": -0.035, "mean_absolute_difference_as_percent_of_the_mean_size": 51.4, "mean_absolute_difference_in_changes_between_members_as_percent_of_their_mean_size": 123.3}}}]}